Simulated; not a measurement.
{"material": "amorphous Co₈₂Nb₁₈", "nominal_atomic_percent": {"Co": 82.0, "Nb": 18.0}, "how_its_cells_were_made": "The learned potential PET-OMat-S 1.0 cooled 4 melts of about 100 atoms (starting temperature 1800 to 1900 K) at 14 to 42 K/ps, with its pressure corrected to DFT's, to 45% of their starting temperature, and then to 300 K in a few ps. VASP, in r²SCAN at one k-point, with collinear spin from a ferromagnetic start, then relaxed each glass's atoms and volume at 0 K. So fast a quench leaves more disorder than a real glass has, and the composition may really crystallise or unmix.", "cell": "Number 1 of 4. One cell's values scatter about the glass's.", "atoms_in_the_cell": {"Co": 82, "Nb": 18}, "structure": {"method": "A learned potential's quench, relaxed in r²SCAN by VASP.", "cubic_cell_side_angstrom": 10.664, "positions_angstrom": {"Co": [[5.25, 1.04, 1.09], [1.51, 7.32, 5.43], [0.72, 6.59, 10.19], [6.97, 2.41, 10.18], [10.64, 3.7, 3.35], [0.53, 8.33, 1.46], [4.74, 5.97, 7.99], [3.22, 0.22, 10.58], [4.31, 7.35, 2.24], [5.3, 9.67, 2.38], [3.29, 9.52, 8.55], [1.41, 9.64, 3.6], [3.96, 3.71, 7.7], [7.08, 2.73, 1.84], [9.71, 10.32, 2.73], [9.02, 1.7, 4.09], [2.58, 5.71, 6.96], [8.57, 10.09, 4.99], [10.12, 8.2, 3.67], [7.03, 0.73, 3.22], [0.03, 0.14, 5.15], [3.21, 1.23, 7.84], [9.75, 10.08, 10.06], [5.31, 8.2, 8.55], [2.47, 3.35, 5.9], [8.09, 7.77, 4.87], [1.74, 8.81, 10.22], [0.39, 4.87, 6.01], [3.69, 9.05, 4.31], [9.09, 6.34, 0.38], [2.0, 7.32, 3.16], [1.77, 2.09, 9.74], [0.95, 1.47, 7.26], [1.2, 10.61, 8.95], [10.04, 10.06, 7.57], [4.23, 2.32, 9.73], [6.08, 7.18, 6.32], [1.8, 5.09, 4.32], [6.54, 3.03, 4.24], [7.79, 2.87, 7.84], [7.11, 5.0, 0.55], [6.05, 7.56, 3.65], [3.06, 7.11, 9.12], [5.83, 4.24, 9.21], [3.04, 2.35, 1.13], [9.35, 1.79, 1.77], [2.56, 0.99, 5.03], [2.58, 6.94, 0.78], [8.98, 8.59, 1.15], [4.27, 8.6, 0.03], [0.86, 3.03, 1.23], [8.4, 4.35, 2.96], [4.72, 2.54, 2.86], [10.09, 3.43, 7.59], [0.3, 4.31, 10.0], [5.68, 1.98, 7.93], [7.43, 9.03, 9.7], [0.43, 2.51, 5.31], [9.28, 1.35, 6.68], [6.97, 6.62, 8.95], [3.69, 7.92, 6.8], [4.52, 2.18, 5.86], [4.88, 6.07, 10.63], [7.11, 5.64, 4.67], [0.41, 5.76, 8.07], [1.25, 7.95, 7.91], [8.25, 6.67, 2.65], [4.6, 10.32, 6.54], [1.62, 3.63, 8.01], [4.89, 0.61, 4.21], [9.84, 5.99, 4.4], [7.92, 0.57, 8.61], [0.72, 1.34, 3.23], [2.84, 9.19, 1.76], [5.09, 3.61, 0.72], [4.28, 4.11, 4.55], [7.65, 9.12, 2.95], [2.38, 2.87, 3.52], [10.13, 8.2, 6.17], [6.18, 9.46, 4.93], [9.18, 3.82, 0.82], [3.12, 0.59, 2.69]], "Nb": [[6.12, 4.33, 6.56], [5.51, 10.66, 9.33], [8.58, 4.71, 9.18], [3.11, 4.89, 2.13], [9.83, 1.87, 9.6], [7.72, 0.15, 0.75], [5.83, 5.15, 2.62], [9.55, 7.85, 9.02], [0.3, 5.73, 1.94], [8.6, 6.2, 6.83], [2.87, 4.62, 9.93], [0.87, 0.28, 0.96], [6.59, 7.68, 0.85], [4.07, 6.44, 4.78], [8.73, 3.71, 5.48], [7.5, 9.06, 7.2], [6.94, 1.19, 5.96], [1.93, 9.74, 6.39]]}}, "density": {"method": "The volume that VASP's r²SCAN gave after the learned potential's quench.", "known_error": "Against 31 measured amorphous metals it was 3% high on average, and its root-mean-square error in a change was 9%.", "g_per_cm3": 8.91}}